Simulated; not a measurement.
{"molecule": "Si(nPr)(OMe)3", "what": "How trimethoxy(propyl)silane ionises, takes up an electron and breaks into ions, in the gas", "formula": "C6H16O3Si", "ligands": {"nPr": "propyl", "OMe": "methoxo"}, "about": "Each species is calculated as one molecule in vacuum, in its lowest form found. Molecules are chosen to fill series, and some have never been made.", "series": ["The ions of Si(OMe)3X, in the gas", "The ions of Si(nPr)X3, in the gas", "The ions of Si(nPr)(OMe)ₙ, in the gas", "Ions by the loss of X from Si(OMe)3X, in the gas", "Ions by the loss of nPr from Si(nPr)X3, in the gas", "Ions by the loss of nPr from Si(nPr)(OMe)ₙ, in the gas", "Ions by the loss of OMe from Si(OMe)3X, in the gas", "Ions by the loss of X from Si(nPr)X3, in the gas", "Ions by the loss of OMe from Si(nPr)(OMe)ₙ, in the gas"], "method": {"program": "PySCF 2.15.1, with density fitting. Our own code converges most of its orbitals, by direct minimisation, moves the atoms, and does some of its sums in a faster order.", "structures": "Relaxed in ωB97X-D3(BJ) and def2-TZVP (def2-SVP on C and H past 12 atoms), with core potentials beyond Kr, and with diffuse s and p functions for an anion. Differences of its forces gave the harmonic vibrations. Hirshfeld's charges and spins rest on spherical, spin-restricted Hartree–Fock atoms in their ground configurations, with fractional fillings.", "search": "A neutral's shapes, conformers and spins were searched with the learned potential OrbMol-v2, and then with DFT. Each ion was relaxed in its likely spins, first in def2-SVP, from the neutral's structure, from forms that the potential proposed and, with up to 8 atoms, from stretched and bent ones. It's the lowest form that any start reached, even if its bonds changed. Other isomers weren't searched for, and may lie lower.", "energies": "Differences of single points on those structures, with all electrons and scalar relativity (X2C), in x2c-TZVPPall with diffuse s, p and d functions (on H, x2c-TZVPall with a diffuse s). Each electronic state is the lowest found in ωB97X-D3(BJ), and the other methods start from it. Open shells are unrestricted, and so is a singlet where that was found to lower it. The main method is ωB97M-V, whose VV10 term is added after convergence, and B2GP-PLYP is a double hybrid. Each species has the spin that is lowest in ωB97M-V, unless all three other functionals put another lower. PBE0, and r²SCAN more so, tend to spread a hole or an extra electron too widely, which makes such ions too stable. An anion counts only if it holds its electron, in ωB97M-V and at its own structure, since the energy of one that doesn't depends on the basis.", "CCSD(T)": "On BHandHLYP's determinant of the same state, in x2c-QZVPPall with diffuse s to f functions (on H, x2c-TZVPPall with diffuse s and p). The empty orbitals are cut to the natural ones with fillings over about 10⁻⁴, and MP2 adds the rest. The valence is correlated, with the outer core of groups 1 to 12 and the filled d shell of groups 13 and 14. It isn't extrapolated to a complete basis.", "shared_terms": "Every method's value includes the same spin–orbit shift, from two-component X2C with Boettger's screening, in a split-valence basis, with 30% exact and 70% non-collinear Slater exchange, whose spin part is scaled where a transition metal's spin would otherwise change. In tests that scaling itself lowered a state by up to 0.14 eV (2% of an ionisation energy), and which states had it isn't recorded. The shift can also miss much of a degenerate level's lowering, which matters most in small radicals of heavy metals. Adiabatic values and thresholds are for 0 K, with the same unscaled zero-point energies. Vertical ones have none. An affinity is positive where the anion lies below the neutral.", "neutrals_whose_search_was_refined_in_PBE0-D3(BJ)_in_dft": ["Si(nPr)(OMe)3", "Si(OMe)3", "nPr", "Si(nPr)(OMe)2", "OCH3"]}, "checks_against_measurements": ["On 58 measured vertical ionisation energies of main-group molecules (all closed-shell, and mostly halides, hydrides and organics), ωB97M-V is off by a mean of 0.14 eV (1.3%), which passes the limit of 3% that was set beforehand, as do its trends. It had no case like this one, so this counts as unchecked.", "On 34 measured adiabatic ionisation energies of main-group molecules (mostly small hydrides, halides and alkyls, and none of Ga, In, Sn or Zn), ωB97M-V is off by a mean of 0.16 eV (1.6%), which passes the limit of 3% that was set beforehand, as do its trends. It had no case like this one, so this counts as unchecked.", "On 16 measured thresholds of dissociative ionisation (of halomethanes, three hydrides and three carbonyls), ωB97M-V is off by a mean of 0.25 eV (2.1%), which passes the limit of 3% that was set beforehand, as do its trends. It had no case like this one, so this counts as unchecked.", "Vertical affinities and the other thresholds have no check of their own."], "check_of_the_search": "120 of these molecules, of up to 25 atoms, were drawn at random and calculated again from other starts, with twice the search. Of 63 main-group ones, 59 kept their ionisation energies and adiabatic affinity within 0.05 eV (about 0.5% of an ionisation energy), and in 1 a value changed by over 0.2 eV or only one search found the ion. Of 57 with a transition metal, 54 kept their ionisation energies and adiabatic affinity within 0.05 eV (about 0.5% of an ionisation energy), and in none a value changed by over 0.2 eV or only one search found the ion.", "check_in_a_second_code": "Psi4 1.11 repeated ωB97M-V's single points for 56 small molecules drawn at random, from its own first guess and with no search for the electronic state. Of 99 adiabatic ionisation energies and affinities, 88 agree within 0.02 eV (about 0.2% of an ionisation energy, or 1% of an affinity), and 9 differ by over 0.1 eV. In 8 of those Psi4's total energies are the higher, as they would be if it stopped in a higher state. The median difference is 0.3 meV. ", "ionisation": {"vertical_ionisation_energy": {"eV": {"ωB97M-V": 9.94, "PBE0-D3(BJ)": 9.48, "r²SCAN-D4": 9.07, "B2GP-PLYP-D3(BJ)": 9.86, "CCSD(T)": 10.1}, "agreement": "They agree on its sign, and span 1.03 eV (10% of ωB97M-V's).", "of_which_eV": {"spin–orbit": 0.0}}, "adiabatic_ionisation_energy": {"eV": {"ωB97M-V": 8.93, "PBE0-D3(BJ)": 8.74, "r²SCAN-D4": 8.56, "B2GP-PLYP-D3(BJ)": 8.87, "CCSD(T)": 9.01}, "agreement": "They agree on its sign, and span 0.45 eV (5% of ωB97M-V's).", "of_which_eV": {"zero-point": -0.05, "spin–orbit": 0.0}}, "the_ion's_relaxation_from_the_neutral's_structure_in_ωB97M-V_eV": -0.96, "the_orbital_that_is_emptied_in_ωB97M-V": {"percent_on": {"O 2p": 42, "C 2p": 41, "H 1s": 10}, "rms_radius_Å": 2.2, "without_that_electron_it_is_a": "doublet"}}, "attachment": {"notes": ["At the neutral's structure, Si(nPr)(OMe)3⁻ isn't bound in these calculations, so no vertical affinity is given.", "No form of Si(nPr)(OMe)3⁻ was found that holds its electron and lies less than 1 eV above Si(nPr)(OMe)3, in ωB97X-D3(BJ) and without zero-point energy."]}, "breaking": {"a_threshold_is": "The least energy that an electron has to bring, for two parts at rest in their lowest forms. An ion can appear later than that, since no barrier or rate of breaking is calculated, and attachment happens only at the molecule's resonances, which aren't calculated either. A negative threshold means that the step gives out energy. To break a bond into neutrals or an ion pair, an electron usually has to excite the molecule first, which can take several eV more than the energy given. Only the breaks that are listed were calculated, and another, such as one within a ligand or the loss of H2 or HX, may need less.", "breaks": [{"parts": [{"species": "Si(OMe)3", "name": "trimethoxosilicon", "spins": {"Si(OMe)3": "doublet", "Si(OMe)3⁺": "singlet", "Si(OMe)3⁻": "singlet"}, "in_ωB97M-V_eV": {"adiabatic ionisation energy": 5.95, "adiabatic electron affinity": 1.53}}, {"species": "nPr", "name": "propyl radical", "spins": {"nPr": "doublet", "nPr⁺": "singlet", "nPr⁻": "singlet"}, "in_ωB97M-V_eV": {"adiabatic ionisation energy, to nPr⁺ (rearranged)": 7.09, "adiabatic electron affinity": -0.07}, "notes": ["nPr⁺ has 1 stretched or broken C–H bond (1.97 Å) and 1 new C–H contact at a bonding distance (1.12 Å).", "In the search's def2-SVP, the lowest form with the neutral's bonds is a singlet 0.4 eV higher, which may not be a minimum."]}], "thresholds": [{"bond dissociation energy at 0 K": "Si(nPr)(OMe)3 → Si(OMe)3 + nPr", "eV": {"ωB97M-V": 4.07, "PBE0-D3(BJ)": 3.82, "r²SCAN-D4": 3.62, "B2GP-PLYP-D3(BJ)": 3.92, "CCSD(T)": 4.04}, "agreement": "They agree on its sign, and span 0.45 eV (11% of ωB97M-V's).", "of_which_eV": {"zero-point": -0.2, "spin–orbit": 0.0}}, {"dissociative ionisation": "e⁻ + Si(nPr)(OMe)3 → Si(OMe)3⁺ + nPr + 2 e⁻", "eV": {"ωB97M-V": 10.03, "PBE0-D3(BJ)": 9.99, "r²SCAN-D4": 9.84, "B2GP-PLYP-D3(BJ)": 9.9, "CCSD(T)": 10.06}, "agreement": "They agree on its sign, and span 0.22 eV (2% of ωB97M-V's).", "of_which_eV": {"zero-point": -0.14, "spin–orbit": 0.0}, "dissociation_energy_of_Si(nPr)(OMe)3⁺_into_these_in_ωB97M-V_eV": 1.1}, {"dissociative ionisation": "e⁻ + Si(nPr)(OMe)3 → Si(OMe)3 + nPr⁺ (rearranged) + 2 e⁻", "eV": {"ωB97M-V": 11.16, "PBE0-D3(BJ)": 11.02, "r²SCAN-D4": 10.87, "B2GP-PLYP-D3(BJ)": 11.11, "CCSD(T)": 11.32}, "agreement": "They agree on its sign, and span 0.45 eV (4% of ωB97M-V's).", "of_which_eV": {"zero-point": -0.19, "spin–orbit": 0.0}, "dissociation_energy_of_Si(nPr)(OMe)3⁺_into_these_in_ωB97M-V_eV": 2.23}, {"dissociative attachment": "e⁻ + Si(nPr)(OMe)3 → Si(OMe)3⁻ + nPr", "eV": {"ωB97M-V": 2.54, "PBE0-D3(BJ)": 2.51, "r²SCAN-D4": 2.4, "B2GP-PLYP-D3(BJ)": 2.62, "CCSD(T)": 2.6}, "agreement": "They agree on its sign, and span 0.22 eV (9% of ωB97M-V's).", "of_which_eV": {"zero-point": -0.26, "spin–orbit": 0.0}}, {"dissociative attachment": "e⁻ + Si(nPr)(OMe)3 → Si(OMe)3 + nPr⁻", "eV": {"ωB97M-V": 4.15, "PBE0-D3(BJ)": 4.0, "r²SCAN-D4": 3.83, "B2GP-PLYP-D3(BJ)": 4.05, "CCSD(T)": 4.06}, "agreement": "They agree on its sign, and span 0.32 eV (8% of ωB97M-V's).", "of_which_eV": {"zero-point": -0.24, "spin–orbit": 0.0}}, {"ion pair": "e⁻ + Si(nPr)(OMe)3 → Si(OMe)3⁻ + nPr⁺ (rearranged) + e⁻", "eV": {"ωB97M-V": 9.63, "PBE0-D3(BJ)": 9.72, "r²SCAN-D4": 9.65, "B2GP-PLYP-D3(BJ)": 9.81, "CCSD(T)": 9.88}, "agreement": "They agree on its sign, and span 0.25 eV (3% of ωB97M-V's).", "of_which_eV": {"zero-point": -0.26, "spin–orbit": 0.0}}]}, {"parts": [{"species": "Si(nPr)(OMe)2", "name": "dimethoxo(propyl)silicon", "spins": {"Si(nPr)(OMe)2": "doublet", "Si(nPr)(OMe)2⁺": "singlet", "Si(nPr)(OMe)2⁻": "singlet"}, "in_ωB97M-V_eV": {"adiabatic ionisation energy": 5.63, "adiabatic electron affinity": 1.3}}, {"species": "OCH3", "name": "methoxy radical", "spins": {"OCH3": "doublet", "OCH3⁺": "singlet", "OCH3⁻": "singlet"}, "in_ωB97M-V_eV": {"adiabatic ionisation energy, to OCH3⁺ (rearranged)": 7.17, "adiabatic electron affinity": 1.46}, "notes": ["OCH3⁺ has 1 stretched or broken C–H bond (1.89 Å) and 1 new O–H contact at a bonding distance (0.98 Å).", "In the search's def2-SVP, the lowest form with the neutral's bonds is a triplet 3.5 eV higher, which may not be a minimum."]}], "thresholds": [{"bond dissociation energy at 0 K": "Si(nPr)(OMe)3 → Si(nPr)(OMe)2 + OCH3", "eV": {"ωB97M-V": 5.27, "PBE0-D3(BJ)": 4.93, "r²SCAN-D4": 4.88, "B2GP-PLYP-D3(BJ)": 5.23, "CCSD(T)": 5.33}, "agreement": "They agree on its sign, and span 0.45 eV (9% of ωB97M-V's).", "of_which_eV": {"zero-point": -0.19, "spin–orbit": 0.0}}, {"dissociative ionisation": "e⁻ + Si(nPr)(OMe)3 → Si(nPr)(OMe)2⁺ + OCH3 + 2 e⁻", "eV": {"ωB97M-V": 10.89, "PBE0-D3(BJ)": 10.75, "r²SCAN-D4": 10.76, "B2GP-PLYP-D3(BJ)": 10.93, "CCSD(T)": 11.09}, "agreement": "They agree on its sign, and span 0.34 eV (3% of ωB97M-V's).", "of_which_eV": {"zero-point": -0.15, "spin–orbit": 0.0}, "dissociation_energy_of_Si(nPr)(OMe)3⁺_into_these_in_ωB97M-V_eV": 1.96}, {"dissociative ionisation": "e⁻ + Si(nPr)(OMe)3 → Si(nPr)(OMe)2 + OCH3⁺ (rearranged) + 2 e⁻", "eV": {"ωB97M-V": 12.44, "PBE0-D3(BJ)": 12.3, "r²SCAN-D4": 12.32, "B2GP-PLYP-D3(BJ)": 12.4, "CCSD(T)": 12.47}, "agreement": "They agree on its sign, and span 0.17 eV (1% of ωB97M-V's).", "of_which_eV": {"zero-point": -0.08, "spin–orbit": 0.0}, "dissociation_energy_of_Si(nPr)(OMe)3⁺_into_these_in_ωB97M-V_eV": 3.51}, {"dissociative attachment": "e⁻ + Si(nPr)(OMe)3 → Si(nPr)(OMe)2⁻ + OCH3", "eV": {"ωB97M-V": 3.97, "PBE0-D3(BJ)": 3.86, "r²SCAN-D4": 3.87, "B2GP-PLYP-D3(BJ)": 4.14, "CCSD(T)": 4.09}, "agreement": "They agree on its sign, and span 0.28 eV (7% of ωB97M-V's).", "of_which_eV": {"zero-point": -0.27, "spin–orbit": 0.0}}, {"dissociative attachment": "e⁻ + Si(nPr)(OMe)3 → Si(nPr)(OMe)2 + OCH3⁻", "eV": {"ωB97M-V": 3.8, "PBE0-D3(BJ)": 3.56, "r²SCAN-D4": 3.49, "B2GP-PLYP-D3(BJ)": 3.73, "CCSD(T)": 3.79}, "agreement": "They agree on its sign, and span 0.31 eV (8% of ωB97M-V's).", "of_which_eV": {"zero-point": -0.22, "spin–orbit": 0.0}}, {"ion pair": "e⁻ + Si(nPr)(OMe)3 → Si(nPr)(OMe)2⁺ + OCH3⁻ + e⁻", "eV": {"ωB97M-V": 9.43, "PBE0-D3(BJ)": 9.37, "r²SCAN-D4": 9.37, "B2GP-PLYP-D3(BJ)": 9.43, "CCSD(T)": 9.55}, "agreement": "They agree on its sign, and span 0.18 eV (2% of ωB97M-V's).", "of_which_eV": {"zero-point": -0.18, "spin–orbit": 0.0}}]}], "notes": ["In ωB97M-V the lowest dissociative ionisation here is e⁻ + Si(nPr)(OMe)3 → Si(OMe)3⁺ + nPr + 2 e⁻, at 10.03 eV. It's the lowest in the other methods too.", "In ωB97M-V the lowest dissociative attachment here is e⁻ + Si(nPr)(OMe)3 → Si(OMe)3⁻ + nPr, at 2.54 eV. It's the lowest in the other methods too."]}, "structures": [{"species": "Si(nPr)(OMe)3", "spin": "singlet", "in_ωB97X-D3(BJ)": {"parts": [{"part": "Si", "count": 1, "Hirshfeld_charge_e": 0.51}, {"part": "nPr", "count": 1, "distances_Å": {"Si–C": 1.854}, "Hirshfeld_charge_e": -0.07}, {"part": "OMe", "count": 2, "distances_Å": {"Si–O": 1.635}, "Hirshfeld_charge_e": -0.14}, {"part": "OMe", "count": 1, "distances_Å": {"Si–O": 1.646}, "Hirshfeld_charge_e": -0.15}], "angles_degrees": {"C–Si–O": [107, 112, 113], "O–Si–O": [106, 108, 111]}, "zero_point_energy_eV": 6.102, "atoms_Å": "Si 0.000 0.000 0.000; C 4.181 0.382 -0.524; C 2.705 0.757 -0.397; C 1.793 -0.452 -0.138; H 4.546 -0.103 0.397; H 4.810 1.268 -0.709; H 4.342 -0.324 -1.355; H 2.574 1.488 0.418; H 2.374 1.272 -1.315; H 1.903 -1.195 -0.948; H 2.102 -0.967 0.788; C -1.377 1.649 1.590; O -0.146 1.023 1.267; H -1.236 2.240 2.507; H -2.171 0.903 1.770; H -1.705 2.320 0.779; C -0.791 0.096 -2.560; O -0.574 0.763 -1.330; H -1.503 -0.738 -2.443; H -1.205 0.819 -3.279; H 0.152 -0.302 -2.975; C -0.769 -2.232 1.267; O -0.949 -1.331 0.190; H 0.176 -2.794 1.168; H -1.601 -2.952 1.265; H -0.762 -1.707 2.238"}}, {"species": "Si(nPr)(OMe)3⁺", "spin": "doublet", "⟨S²⟩_in_ωB97M-V": 0.75, "starts_relaxed": {"by the learned potential": 40, "by DFT": 3}, "in_ωB97X-D3(BJ)": {"parts": [{"part": "Si", "count": 1, "Hirshfeld_charge_e": 0.63, "Hirshfeld_spin": 0.14}, {"part": "nPr", "count": 1, "distances_Å": {"Si–C": 2.153}, "Hirshfeld_charge_e": 0.39, "Hirshfeld_spin": 0.67}, {"part": "OMe", "count": 3, "distances_Å": {"Si–O": 1.585}, "Hirshfeld_charge_e": -0.01, "Hirshfeld_spin": 0.05}], "angles_degrees": {"C–Si–O": [98, 102, 103], "O–Si–O": [116, 117]}, "zero_point_energy_eV": 6.054, "atoms_Å": "Si 0.000 0.000 0.000; C -1.943 -2.855 -0.129; C -2.579 -1.542 0.315; C -1.735 -0.618 1.116; H -1.414 -3.349 0.700; H -1.231 -2.685 -0.951; H -2.712 -3.545 -0.502; H -3.420 -1.755 1.019; H -3.054 -1.009 -0.524; H -1.128 -1.047 1.931; H -2.133 0.386 1.321; C 1.545 -2.180 -0.700; O 0.999 -1.212 0.215; H 2.639 -2.082 -0.678; H 1.258 -3.183 -0.359; H 1.174 -2.006 -1.720; C 1.156 1.548 1.944; O 0.320 1.343 0.790; H 0.546 1.461 2.855; H 1.975 0.815 1.965; H 1.564 2.565 1.874; C -1.240 1.325 -2.044; O -0.590 0.178 -1.465; H -2.322 1.265 -1.855; H -0.835 2.256 -1.623; H -1.058 1.292 -3.126"}}], "run_times": ["ωB97X-D3(BJ) relaxations of a neutral species, with its vibrations, and its single points in four functionals and with spin–orbit coupling, and its ions at that structure, its Hartree–Fock orbitals and its dipole in small fields, in PySCF (26 atoms): 1,110 s on 16 vCPUs (AMD EPYC).", "CCSD(T) in a quadruple-zeta basis, in PySCF, 3 runs (26 atoms): 2,027 to 15,686 s each on 60 vCPUs (Intel Xeon).", "CCSD(T) in a quadruple-zeta basis, in PySCF, with no result as it ran out of memory, 2 runs: 4,406 to 7,992 s each on 60 vCPUs (AMD EPYC).", "search over the ions' shapes, conformers and spins, with the learned potential OrbMol-v2, 5 runs (5 to 26 atoms): 34 to 226 s each on 4 vCPUs (AMD EPYC).", "ωB97X-D3(BJ) relaxations of a cation, with its vibrations, and its single points in four functionals and with spin–orbit coupling, in PySCF (26 atoms): 1,590 s on 16 vCPUs (AMD EPYC).", "ωB97X-D3(BJ) relaxations of an anion, in PySCF (26 atoms): 597 s on 16 vCPUs (AMD EPYC).", "ωB97X-D3(BJ) relaxations of a neutral species, with its vibrations, and its single points in four functionals and with spin–orbit coupling, and its ions at that structure, its Hartree–Fock orbitals and its dipole in small fields, in PySCF, 2 runs (16 to 21 atoms): 677 to 1,158 s each on 8 vCPUs (Intel Xeon).", "CCSD(T) in a quadruple-zeta basis, in PySCF, 6 runs (16 atoms): 355 to 4,320 s each on 16 vCPUs (AMD EPYC, Intel Xeon).", "ωB97X-D3(BJ) relaxations of a cation, with its vibrations, and its single points in four functionals and with spin–orbit coupling, in PySCF, 2 runs (16 to 21 atoms): 380 to 844 s each on 8 vCPUs (AMD EPYC).", "ωB97X-D3(BJ) relaxations of an anion, with its vibrations, and its single points in four functionals and with spin–orbit coupling, in PySCF, 2 runs (16 to 21 atoms): 639 to 1,255 s each on 8 vCPUs (AMD EPYC).", "ωB97X-D3(BJ) relaxations of a neutral species, with its vibrations, and its single points in four functionals and with spin–orbit coupling, and its ions at that structure, its Hartree–Fock orbitals and its dipole in small fields, in PySCF, 2 runs (5 to 10 atoms): 64 to 338 s each on 4 vCPUs (AMD EPYC).", "CCSD(T) in a quadruple-zeta basis, in PySCF, 6 runs (5 to 10 atoms): 11 to 177 s each on 4 vCPUs (AMD EPYC, Intel Xeon).", "ωB97X-D3(BJ) relaxations of a cation, with its vibrations, and its single points in four functionals and with spin–orbit coupling, in PySCF, 2 runs (5 to 10 atoms): 71 to 183 s each on 4 vCPUs (AMD EPYC).", "ωB97X-D3(BJ) relaxations of an anion, with its vibrations, and its single points in four functionals and with spin–orbit coupling, in PySCF, 2 runs (5 to 10 atoms): 70 to 319 s each on 4 vCPUs (AMD EPYC).", "CCSD(T) in a quadruple-zeta basis, in PySCF, 6 runs (21 atoms): 647 to 13,790 s each on 32 vCPUs (AMD EPYC, Intel Xeon)."]}